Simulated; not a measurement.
{"formula": "CsAuThTe3", "space_group": "Cmcm", "property": "band gap", "method": {"name": "HSE06, without phonons or spin–orbit coupling, but for the values that name the coupling", "program": "dft", "known_error": "In our tests on 150 semiconductors to which it gave 1 to 4 eV, HSE06 missed the measured gap by 0.3 eV on average, and was up to about 1 eV too narrow in ionic ones."}, "notes": ["The change that spin–orbit coupling makes to the gap is from HSE06 made self-consistent with it.", "In our tests on 16 gaps under 4 eV, HSE06 with the coupling was 0.2 eV narrower than measured on average, and it can be 1 eV narrower in an ionic crystal.", "Coordinates of k are in the reciprocal axes of the conventional cell."], "values": {"band_gap_eV": 1.56, "gap_type": "indirect, but nearly direct", "valence_top_at": "Γ", "conduction_bottom_at": "zone-boundary point k = (0, 1, 0)", "least_direct_gap_eV": 1.58, "least_direct_gap_at": "Γ", "band_gap_with_spin_orbit_eV": 1.44, "least_direct_gap_with_spin_orbit_eV": 1.45}, "structure": {"cell": {"a": 4.479, "b": 16.741, "c": 11.585}, "sites": [["Cs", "4c", 0, 0.2507, 0.25], ["Au", "4c", 0, 0.535, 0.25], ["Th", "4a", 0, 0, 0], ["Te", "4c", 0, 0.9324, 0.25], ["Te", "8f", 0, 0.3727, 0.5516]], "relaxed_in": "r²SCAN+rVV10", "starting_structure": "a calculated one from the Open Quantum Materials Database"}, "ground_state": {"method": "r²SCAN+rVV10", "program": "dft", "energy_above_hull_meV_per_atom": 0, "band_gap_eV": 1.33, "band_gap_with_spin_orbit_eV": 1.23, "magnetic_order": "none"}, "run_times": {"this_property": ["HSE06 single point (12 atoms, 48 k-points): 46 s on 32 vCPUs (Intel Xeon).", "HSE06 single point with band energies (12 atoms, 10 k-points, bands at 1 k-point): 22 s on 16 vCPUs (Intel Xeon).", "HSE06+SOC single point with band energies (12 atoms, 10 k-points, bands at 1 k-point): 2.1 min on 32 vCPUs (Intel Xeon).", "Together these used 99 vCPU-minutes."]}}